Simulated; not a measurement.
{"formula": "C9H8MnO6", "space_group": "P2_1", "property": "surface energy and band edges", "of": {"face": "(0 0 1)", "termination": "2 H (out of C2H3), with 2 C (out of C2H) at 0.85 Å, CH at 1.85 Å, C at 2.02 Å, H (out of C2H) at 2.11 Å, C2H (out of C2H3) at 3.05 Å and CHO at 4.06 Å beneath it as cut"}, "method": {"name": "r²SCAN+rVV10 on a slab, with HSE06 for the band edges that are marked so", "program": "dft", "known_error": "Magnets with a gap are untested, and on ten faces of other crystals ionisation energies were on average 0.8 eV too low in r²SCAN and 0.4 eV off in HSE06, and up to 1.7 and 1.1 too low."}, "notes": ["The slab was started in the crystal's magnetic order, and no other was tried at the face.", "Layers, chains or molecules can stay where the learned potential left them, with forces under the limit, so the outer atoms' moves are unsure.", "The moments are sizes, for each element's outermost atoms, however deep those lie. Each is within a sphere whose radius is about 0.4 of its atom's shortest bond, so a change in that bond at the face changes the value by that alone.", "The cut isn't flat, but goes round some atoms.", "The cut breaks no bond between nearest neighbours.", "The slab's atoms weren't shaken in DFT, so any distortion that orders the orbitals at the face may have been missed. In our tests with a U on six faces whose ions have a choice of orbitals, shaking lowered two surface energies, by 12 and 23%.", "The slab is bare and stoichiometric. A learned potential (PET-OMat) chose its cut and starting positions, from which r²SCAN+rVV10 relaxed it, with its middle held. A reconstruction may have been missed.", "The remaining notes are on the crystal's structure and ground state.", "Without a U, the gap in r²SCAN+rVV10 of a compound with moments on an open d shell can be several times too narrow.", "r²SCAN+rVV10 can choose the wrong magnetic order, or give one to a crystal that really has none."], "values": {"surface_energy_J_per_m2": 0.16, "cleavage_energy_meV_per_A2": 20.0, "ionisation_energy_eV": 4.13, "electron_affinity_eV": 1.81, "ionisation_energy_hse06_eV": 5.32, "electron_affinity_hse06_eV": 1.41, "gap_at_face_eV": 2.33, "tensile_surface_stress_averaged_over_directions_N_per_m": 0.1, "outer_atoms_move_out_from_slab_middle_A": {"H": {"least": -0.27, "greatest": -0.15}}, "moment_within_spheres_of_topmost_atoms_μB": {"Mn": 4.09}, "their_moment_within_spheres_in_the_crystal_μB": {"Mn": 4.09}}, "structure": {"cell": {"a": 5.068, "b": 9.323, "c": 9.577, "beta": 87.67}, "sites": [["Mn", "2a", 0.2191, 0.0066, 0.4474], ["H", "2a", 0.0286, 0.7923, 0.6107], ["H", "2a", 0.1215, 0.6836, 0.033], ["H", "2a", 0.2197, 0.3625, 0.4519], ["H", "2a", 0.1715, 0.6187, 0.2742], ["H", "2a", 0.1629, 0.2213, 0.1626], ["H", "2a", 0.4061, 0.7127, 0.1648], ["H", "2a", 0.4367, 0.0571, 0.0643], ["H", "2a", 0.4879, 0.9081, 0.8493], ["C", "2a", 0.0219, 0.2692, 0.9603], ["C", "2a", 0.0423, 0.3576, 0.8428], ["C", "2a", 0.1856, 0.2894, 0.0713], ["C", "2a", 0.239, 0.4644, 0.8343], ["C", "2a", 0.2863, 0.5657, 0.7151], ["C", "2a", 0.289, 0.7169, 0.2632], ["C", "2a", 0.3819, 0.3935, 0.0647], ["C", "2a", 0.4089, 0.4771, 0.9455], ["C", "2a", 0.4852, 0.7247, 0.3778], ["O", "2a", 0.046, 0.385, 0.4151], ["O", "2a", 0.095, 0.6051, 0.6415], ["O", "2a", 0.1204, 0.8403, 0.2668], ["O", "2a", 0.3633, 0.1188, 0.6165], ["O", "2a", 0.5167, 0.6127, 0.6943], ["O", "2a", 0.5077, 0.3344, 0.5453]], "relaxed_in": "r²SCAN+rVV10", "starting_structure": "a measured one from the Crystallography Open Database", "slab": {"atoms": 288, "thickness_A": 28.7, "surface_cell": {"a": 9.32, "b": 10.14, "gamma": 90.0}}}, "ground_state": {"method": "r²SCAN+rVV10", "program": "dft", "energy_above_hull_meV_per_atom": 181, "magnetic_order": "antiferromagnetic"}, "notes_on_the_results": {"notes": ["The remaining notes are on the crystal's structure and ground state.", "Its volume ends 8% smaller than in the measured structure from which it began. The calculation leaves out thermal and zero-point expansion."]}, "run_times": {"this_property": ["The learned potential PET-OMat, first guess at the structure, which DFT may not use (96 atoms): 43 s on 4 vCPUs (AMD EPYC).", "The learned potential PET-OMat, screening and relaxations of candidate slabs, 6 runs: from 9 s (at most 96 atoms) to 18 min (at most 200 atoms, 5 faces) on 16 vCPUs (AMD EPYC), summing to 41 min.", "r²SCAN+rVV10 relaxation in a fixed cell, 2 runs (4 k-points, spin-polarised, cell with vacuum, 10 steps): 2.4 min (192 atoms) and 4.8 min (288 atoms) on 16 vCPUs (AMD EPYC).", "r²SCAN+rVV10 single point, 8 runs (spin-polarised): from 24 s (96 atoms, 16 k-points) to 4.0 min (288 atoms, 6 k-points, cell with vacuum) on 16 vCPUs (AMD EPYC), summing to 13 min.", "r²SCAN+rVV10 single point with band energies, 2 runs (spin-polarised): 15 s (96 atoms, 8 k-points, bands at 1 k-point) and 7.0 min (288 atoms, 6 k-points, bands at 12 k-points, cell with vacuum) on 16 vCPUs (AMD EPYC).", "HSE06 single point with band energies (96 atoms, 8 k-points, bands at 1 k-point, spin-polarised): 2.0 min on 32 vCPUs (AMD EPYC).", "HSE06 single point (192 atoms, 4 k-points, spin-polarised, cell with vacuum): 11 min on 16 vCPUs (AMD EPYC).", "Together these used 22 vCPU-hours.", "These runs were for 3 cuts of its faces together."]}}